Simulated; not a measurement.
{"material": "amorphous C₆₆H₃₄ at 2.601 g/cm³", "family": "covalent amorphous films", "design": {"base": "C", "second": "H", "second_percent": 34, "third": null, "third_percent": 0, "fourth": null, "fourth_percent": 0, "packing": 97}, "nominal_atomic_percent": {"C": 66.0, "H": 34.0}, "method": "Learned potentials (NEPs) cooled 6 melts of about 130 atoms (starting temperature 4000 K) at 8.8 to 35 K/ps, at the design's density. Of several coolings of each, the amorphous one of lowest energy was annealed by the learned potential PET-MAD. The amorphous ones were 6 from NEP89. r²SCAN+rVV10 then relaxed each glass's atoms at 0 K. Springs hindered gas molecules from forming while it was hot, and where there is Si they also hinder any O from bonding to C or H. The density is an input. So fast a quench leaves far more dangling bonds than a real film has, and the composition may really crystallise or unmix. VASP then calculated the cells in r²SCAN+rVV10 at one k-point, without spin. A cell counts as relaxed if no force is over 0.15 eV/Å. A learned potential proposes how the ions follow a strain or a field, and directions in which it slides are pinned. That can leave one cell's modulus a fifth too high. The moduli are Voigt's averages, an upper bound. Neighbours are counted within 0.4 Å of the sum of their covalent radii but not across four-membered rings, and their means are over the atoms other than hydrogen. The mean bond length averages each kind of bond's median, and leaves out bonds to hydrogen. The formation energy is from the elements' crystals and molecules, whose runs had their own cutoff and k-meshes, with no correction. The electrons' responses are plain r²SCAN's. The spectrum is of independent electrons on a finer mesh, with the empty bands raised by HSE06's shift. The index is at 633 nm, from ε∞ in a finite field, with that spectrum's dispersion. A defect's absorption can pull a cell's index below √ε∞.", "check_against_measurements": {"summary": "Against measurements on deposited films, at their measured densities, this method's mean error, and its root-mean-square error in a change, were: Young's modulus 15% high and 31% (9 cases, and 4 with no value); index 31% high and 76% (10 cases, and 7 with no value); dielectric constant κ 4% low and 23% (13 cases, and 1 with no value). Over amorphous materials of all sorts, they were 1% high and 2% for 50 bond lengths, and 1% high and 13% for 53 coordination numbers. The index did no better than predicting no change. No formation energy or thermal conductivity was compared.", "properties": {"Young's modulus": {"bar": "missed, with an error in a change of 31%, against a bar of 22% and 143% for predicting no change", "least_change_taken_as_resolved": "37%"}, "dielectric constant κ": {"bar": "missed, with an error in a change of 23%, against a bar of 15% and 40% for predicting no change", "least_change_taken_as_resolved": "27%"}, "mean bond length": {"bar": "missed, with an error in a change of 2.7% among films, against a bar of 2% and 22% for predicting no change", "least_change_taken_as_resolved": "4%"}, "mean coordination number": {"bar": "missed, with an error in a change of 13% (15% among films), against a bar of 10% and 69% for predicting no change", "least_change_taken_as_resolved": "17%"}}, "failed": {"refractive index": "an error in a change of 76%, against a bar of 3.5% and 18% for predicting no change"}}, "density_g_per_cm3": {"mean": 2.601, "standard_error": 0.0, "cells": 6}, "youngs_modulus_gpa": {"mean": 449.494, "standard_error": 7.047, "cells": 6}, "mean_coordination": {"mean": 3.688, "standard_error": 0.018, "cells": 6}, "mean_bond_length_angstrom": {"mean": 1.495, "standard_error": 0.004, "cells": 6}, "formation_energy_ev_per_atom": {"mean": 0.306, "standard_error": 0.008, "cells": 6}, "pressure_gpa": {"mean": 26.525, "standard_error": 1.561, "cells": 6}, "reuss_lower_bound_on_youngs_modulus_gpa": 427.111, "neighbours": {"C": {"C": {"number": 3.173, "median_distance_angstrom": 1.495}, "H": {"number": 0.515, "median_distance_angstrom": 1.08}}, "H": {"C": {"number": 1.0, "median_distance_angstrom": 1.08}}}, "notes_on_the_results": {"remarks": ["Cell 1 gave no response to a field. Its gap in r²SCAN is under 0.25 eV, which is too narrow for a finite field.", "Cell 2 gave no response to a field. Its ε∞ was very uneven or far too large, as a level in the gap can make it, and is left out.", "Cell 4 gave no response to a field. Its gap in r²SCAN is under 0.25 eV, which is too narrow for a finite field.", "Cell 3's response to a field is kept, but is doubtful. ", "HSE06's highest filled and lowest empty levels at Γ, which may be a defect's, lie 0.46, 0.71, 2.43, 0.16 eV apart in the cells. It puts the six levels on each side of the gap 0.76 eV further apart, on average, than r²SCAN does."]}, "run_times": ["melt and quenches on learned NEPs in LAMMPS, and an anneal on PET-MAD-S 1.6, 6 runs (129 to 130 atoms): 7,698 to 14,787 s each on 4 vCPUs (AMD EPYC).", "r²SCAN+rVV10 relaxation in VASP, 6 runs (129 to 130 atoms): 294 to 1,350 s each on 16 vCPUs (AMD EPYC).", "r²SCAN response to a field in VASP, with no result, 2 runs: 50 to 119 s each on 16 vCPUs (Intel Xeon).", "r²SCAN+rVV10 elastic constants in VASP, 6 runs (129 to 130 atoms): 545 to 1,157 s each on 16 vCPUs (AMD EPYC, Intel Xeon).", "HSE06 levels in VASP, 4 runs (129 to 130 atoms): 54 to 416 s each on 16 vCPUs (AMD EPYC).", "r²SCAN optical spectrum in VASP, 4 runs (129 to 130 atoms): 257 to 823 s each on 16 vCPUs (AMD EPYC).", "r²SCAN response to a field in VASP, 2 runs (129 atoms): 884 to 887 s each on 16 vCPUs (AMD EPYC).", "r²SCAN+rVV10 force constants in VASP, 2 runs (129 atoms): 276 to 1,001 s each on 16 vCPUs (AMD EPYC, Intel Xeon).", "a step, with no result: 1,392 s on 16 vCPUs (Intel Xeon)."]}